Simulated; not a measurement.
{"formula": "Ca3BN3", "space_group": "P6_3/m", "property": "relaxed structure and formation energy", "method": {"name": "r²SCAN", "program": "dft", "known_error": "On compounds other than oxides and halides in our tests, it missed measured formation enthalpies by 0.06 eV per atom and volumes by 1.6% on average. Its competing phases and elements may have used any of our builds. Put on one zero, their energies agreed within 0.13 meV per atom in nine of ten, but about one magnetic run in fifty ended in another state."}, "notes": ["A learned potential took the relaxation's first steps, and DFT finished it. No distortion of lower symmetry was looked for, except any that an order of spins or orbitals brings, so the crystal may be unstable against one.", "The hull is built from a list of measured and predicted phases of these elements, in the same method. Most of those were relaxed by a learned potential and then loosely by DFT, which in a few left the potential's cell as it was.", "The formation energy is relative to fcc Ca, α-rhombohedral B and N₂ molecules.", "The gap in r²SCAN is typically 20 to 30% too narrow, by our tests."], "values": {"formation_energy_eV_per_atom": -1.19, "energy_above_hull_meV_per_atom": 78, "cohesive_energy_eV_per_atom": 5.02, "band_gap_eV": 1.6, "gap_is_direct": true, "least_direct_gap_eV": 1.6, "density_g_per_cm3": 2.92, "volume_Å3_per_atom": 14.07, "magnetic_order": "none", "dimensions_of_bonding": 3, "is_polar": false, "nearest_neighbours_Å": {"B–N": 1.53, "Ca–N": 2.29}, "neighbours": {"Ca": "5 N at 2.29 to 2.61 Å", "B": "3 N at 1.53 Å", "N": "1 B at 1.53 Å and 5 Ca at 2.29 to 2.61 Å"}, "shortest_distances_of_other_pairs_Å": {"Ca–B": 2.68, "Ca–Ca": 3.3}, "lowest_mixture_of_other_formulas": [{"formula": "Ca3B2N4", "space_group": "Cmce", "share_of_atoms": 0.643, "formation_energy_eV_per_atom": -1.361, "structure_is_from": "the Materials Project"}, {"formula": "Ca3N2", "space_group": "Ia-3", "share_of_atoms": 0.357, "formation_energy_eV_per_atom": -0.953, "structure_is_from": "the Materials Project"}], "energy_above_that_mixture_meV_per_atom": 25}, "measured": ["Measured on Ca3BN3 (P4/mmm): volume 14.78 Å³/atom (diffraction)."], "structure": {"cell": {"a": 6.781, "c": 4.948}, "sites": [["Ca", "6h", 0.3658, 0.0769, 0.25], ["B", "2c", "1/3", "2/3", 0.25], ["N", "6h", 0.1216, 0.6915, 0.25]], "relaxed_in": "r²SCAN", "before_relaxation": {"source": "a calculated one from the Alexandria database", "space_group": "P6_3/m", "cell": {"a": 6.836, "c": 4.976}, "sites": [["Ca", "6h", 0.3652, 0.0755, 0.25], ["B", "2c", "1/3", "2/3", 0.25], ["N", "6h", 0.1224, 0.6912, 0.25]]}}, "notes_on_the_results": {"notes": ["Through its 5 N, Ca shares edges with 6 Ca and 1 B, and corners with 8 Ca (Ca–N–Ca 83 to 171°) and 3 B. Through its 3 N, B shares edges with 3 Ca, and corners with 9 Ca.", "The crystal lies 78 meV per atom above another structure of this formula, a measured one (COD 1511018) in space group P4/mmm. That structure has a formation energy of −1.268 eV per atom and 14.6 Å³ per atom, and is listed with 7 atoms in its primitive cell. On its own mesh of k-points, that structure's gap is 0.9 eV in r²SCAN (a full calculation, which looks between those k-points, may find it up to 1 eV narrower, or closed).", "The relaxed crystal is itself among the listed phases, one built by analogy.", "No moments survive from a start with parallel spins.", "The band gap is direct, at Γ."]}, "run_times": {"relaxation_and_ground_state": ["The learned potential PET-MAD, first guess at the structure, which DFT may not use (14 atoms): 13 s on 4 vCPUs (Intel Xeon).", "r²SCAN single point, 2 runs (14 atoms): 9 s (80 k-points, spin-polarised) and 13 s (288 k-points) on 4 vCPUs (AMD EPYC).", "r²SCAN relaxation (14 atoms, 80 k-points, 6 steps): 11 s on 4 vCPUs (AMD EPYC).", "r²SCAN single point with band energies, 2 runs (14 atoms, 80 k-points): 6 s (bands at 3 k-points) and 13 s (bands at 54 k-points) on 4 vCPUs (AMD EPYC).", "Together these used 4.3 vCPU-minutes."]}}